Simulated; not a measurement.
{"formula": "GdRh", "space_group": "Pm-3m", "property": "relaxed structure and ground state", "method": {"name": "revPBE", "program": "dft", "in_general": "The crystal is relaxed with density functional theory in a plane-wave PAW code, using revPBE, a GGA functional, with spin. DFT starts from a learned potential's guess (PET-MAD or PET-OMat) where that lies near the starting structure, and from the starting structure too where the guess goes far. A few collinear magnetic orders are tried wherever a moment survives, and the relaxation keeps the starting symmetry unless such an order lowers it. All this is at 0 K, for perfectly ordered crystals, without zero-point energy, spin–orbit coupling, a Hubbard U or long-range dispersion forces."}, "caution": "Some of these results are doubtful; see the notes after them.", "values": {"volume_Å3_per_atom": 21.21, "density_g_per_cm3": 10.19, "formation_energy_eV_per_atom": -0.76, "band_gap_eV": 0.0, "magnetic_order": "ferromagnetic", "net_spin_moment_μB_per_formula_unit": 7.02, "largest_atomic_spin_moment_μB": 6.97}, "structure": {"cell": {"a": 3.487}, "sites": [["Gd", "1a", 0, 0, 0], ["Rh", "1b", 0.5, 0.5, 0.5]], "relaxed_in": "revPBE", "starting_structure": "a measured one from the Crystallography Open Database", "before_relaxation": {"space_group": "Pm-3m", "cell": {"a": 3.435}, "sites": [["Gd", "1a", 0, 0, 0], ["Rh", "1b", 0.5, 0.5, 0.5]]}}, "measured": ["Measured at an unlisted temperature: a = 3.435 Å (Zeitschrift für Metallkunde 64, 197, 1973; COD 1523669). The relaxed volume is 4.6% larger."], "notes_on_the_results": {"notes": ["Relaxed GdRh: space group Pm-3m, 2 atoms in the primitive cell, 21.21 Å³ per atom, 10.19 g/cm³", "Neighbours: Gd has 8 Rh at 3.02 Å and 6 Gd at 3.49 Å. Rh has 8 Gd at 3.02 Å and 6 Rh at 3.49 Å.", "Formation energy: −0.760 eV per atom, from ferromagnetic hcp Gd (space group P6_3/mmc) and fcc Rh (space group Fm-3m).", "Magnetism: undecided, since the lowest states are too close to rank with confidence. One has opposed spins and no net moment, and the results here are for another, which is ferromagnetic, with a net moment of 7.02 μB per formula unit (μ₀M = 1.928 T). The moments within atomic spheres, whose radii are about 0.4 of each atom's shortest bond and so grow with it, are Gd 6.97, Rh −0.09 μB.", "This is the lowest state found from four collinear starts. On the structure relaxed from parallel spins, rougher runs with fewer k-points give the states these energies in meV per Gd, by the share of Gd–Gd pairs that are opposed: parallel, 0; 1/3 at 3.49 Å, +0.2; 2/3 at 3.49 Å, +1.8; all at 3.49 Å, +7.4. With each relaxed and with the full k-points, the best other state lies 1.1 meV per Gd higher.", "Band gap (revPBE): none, so it is a metal. The density of states at the Fermi level, averaged over about 0.1 eV, is 0.58 per eV per atom. Its spin polarisation is 1%, in favour of the majority spin."]}, "run_times": {"this_calculation": ["revPBE single point, 7 runs (spin-polarised): from 1 s (2 atoms, 256 k-points) to 7 s (4 atoms, 686 k-points, light settings) on 4 vCPUs (AMD EPYC), summing to 21 s.", "revPBE relaxation, 3 runs (2 atoms, spin-polarised): from 13 s (2,000 k-points, 5 steps) to 28 s (5,488 k-points, 4 steps) on 4 vCPUs (AMD EPYC), summing to 58 s.", "revPBE relaxation (4 atoms, 2,744 k-points, spin-polarised, 4 steps): 29 s on 16 vCPUs (AMD EPYC).", "revPBE single point with band energies (2 atoms, 5,488 k-points, bands at 176 k-points, spin-polarised): 13 s on 4 vCPUs (AMD EPYC).", "Together these used 14 vCPU-minutes."]}}